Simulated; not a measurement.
{"formula": "Sc4ZnGa", "space_group": "C2/m", "property": "magnetic ground state among collinear orders", "method": {"name": "r²SCAN", "program": "dft", "known_error": "On metals with no moment on V to Ni or in an f shell in our tests, it told rightly whether a magnet has a net moment or is an antiferromagnet in 4 of 7, gave moments to 7 of 18 that have no magnetic order, and made weak magnets' moments several times too large. Its competing phases and elements may have used any of our builds. Put on one zero, their energies agreed within 0.13 meV per atom in nine of ten, but about one magnetic run in fifty ended in another state."}, "notes": ["The moments are spins alone, and a site's is that within a sphere whose radius is about 0.4 of its atom's shortest bond.", "A label such as Sc1 counts that element's sites, in the structure's order.", "r²SCAN can give a metal moments that are too large, or that the real one lacks, and can choose the wrong order."], "caution": "Some of these results are doubtful; see the notes after them.", "structure": {"cell": {"a": 11.662, "b": 3.34, "c": 6.691, "beta": 106.66}, "sites": [["Sc", "4i", 0.3487, 0, 0.677], ["Sc", "4i", 0.3497, 0, 0.1721], ["Zn", "2a", 0, 0, 0], ["Ga", "2c", 0, 0, 0.5]], "relaxed_in": "r²SCAN", "starting_structure": "a calculated one from the Alexandria database"}, "values": {"magnetic_order": "antiferromagnetic", "kind_of_order_is_decided_in_this_method": true, "net_moment_μB_per_formula_unit": 0.0, "site_moments_μB": {"Sc1": [0.39, -0.39], "Sc2": [0.38, -0.38]}, "list_of_orders": [{"order": "the ground state's order (spins opposed in none of the Sc2–Sc2 pairs at 3.23 Å, none of the Sc1–Sc1 pairs at 3.25 Å and all of the Sc1–Sc2 pairs at 3.44 Å)", "energy_meV_per_magnetic_atom": -13.6}, {"order": "spins opposed in none of the Sc2–Sc2 pairs at 3.23 Å, all of the Sc1–Sc1 pairs at 3.25 Å and none of the Sc1–Sc2 pairs at 3.44 Å (0.3 μB on Sc)", "energy_meV_per_magnetic_atom": -5.5}, {"order": "spins opposed in none of the Sc2–Sc2 pairs at 3.23 Å, all of the Sc1–Sc1 pairs at 3.25 Å and all of the Sc1–Sc2 pairs at 3.44 Å", "energy_meV_per_magnetic_atom": -4.3}, {"order": "spins opposed in all of the Sc2–Sc2 pairs at 3.23 Å, none of the Sc1–Sc1 pairs at 3.25 Å and all of the Sc1–Sc2 pairs at 3.44 Å", "energy_meV_per_magnetic_atom": -0.7}, {"order": "parallel spins", "energy_meV_per_magnetic_atom": 0}]}, "ground_state": {"method": "r²SCAN", "program": "dft", "energy_above_hull_meV_per_atom": 58}, "notes_on_the_results": {"notes": ["By their coarse meshes of k-points, the list's energies can be several meV off.", "Another structure of this formula, one built by analogy with a form of Sc₄TcGa, in space group P2_1/m, lies 53 meV per atom below the crystal.", "Spins are parallel out to 3.34 Å, and opposed in half of the Sc1–Sc2 pairs at 3.38 Å and in none at 4.70 Å. The spins form (100) layers 2.2 to 3.4 Å apart, two up and two down.", "This is the lowest state found from 27 collinear starts. The list's distances and energies, per Sc, are from rougher runs with fewer k-points, on the structure relaxed from parallel spins. With the two compared states relaxed and with the full k-points, this state lies 15.7 meV per Sc below parallel spins. The list leaves out further states, from +0.1 up."]}}